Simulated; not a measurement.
{"formula": "Cu6ScO8", "space_group": "Fm-3m", "property": "optical response and colour of a metal", "method": {"name": "r²SCAN", "program": "dft", "known_error": "In our tests on 21 metals, its reflectance near 633 nm missed the measured one by 4 percentage points in the median, but by 19 to 28 in copper, TiN and AuAl₂, and in an earlier test by 38 in VN."}, "notes": ["The spectrum is that of independent particles, without local fields or spin–orbit coupling. The free electrons' damping isn't calculated, but taken as 0.1 eV. The transitions between bands are smeared by 0.1 eV, and their lifetimes, which would smooth peaks and dips, are left out.", "A reflectance is a flat surface's at normal incidence, and the colour is that of its mirror reflection in daylight. They and ε are means over polarisations. The film is free-standing and has that mean ε, and the sunlight is AM1.5G. The sphere is far smaller than the wavelength, and a value for a range is a mean over photon energy. The dip is the lowest clear local minimum from 390 to 750 nm, and its place is only rough.", "The remaining notes are on the crystal's structure and ground state.", "Without a U, r²SCAN can turn an insulating oxide or halide with moments into a metal.", "r²SCAN can give a metal moments that are too large, or that the real one lacks, and can choose the wrong order."], "caution": "Some of these results are doubtful; see the notes after them.", "values": {"unscreened_plasma_energy_of_free_electrons_eV": null, "lowest_plasmon_eV": null, "interband_onset_eV": null, "reflectance_percent": {"450 nm": 21, "550 nm": 20, "633 nm": 18, "650 nm": 18}, "permittivity_at_633_nm": {"ε1": 3.2, "ε2": 3.4}, "dip_in_reflectance": {"wavelength_nm": 650, "reflectance_percent": 18}, "interband_ε2": {"0.5 eV": 12, "0.75 eV": 6.5, "1 eV": 9.2, "1.25 eV": 8.2, "1.5 eV": 6.7, "2 eV": 3.2, "3 eV": 4.7, "5 eV": 2.8}, "colour_CIELAB": {"L*": 52, "a*": -3, "b*": -2, "C*": 4}, "sunlight_absorbed_by_an_opaque_piece_percent": 74, "daylight_through_a_10_nm_film_percent": 67, "width_of_hyperbolic_range_eV": null, "absorption_of_a_small_sphere_in_water_um2_per_um3": {"400 to 700 nm": 15, "700 to 1350 nm": 11}, "mean_interband_ε2_from_800_to_2500_nm": 8.1}, "structure": {"cell": {"a": 9.092}, "sites": [["Cu", "24d", 0, 0.25, 0.25], ["Sc", "4a", 0, 0, 0], ["O", "32f", 0.1407, 0.1407, 0.1407]], "relaxed_in": "r²SCAN", "starting_structure": "a calculated one, made by putting other elements into a structure from the Materials Project or the Crystallography Open Database and relaxing it with the learned potential PET-OMat"}, "ground_state": {"method": "r²SCAN", "program": "dft", "energy_above_hull_meV_per_atom": 18, "magnetic_order": "ferrimagnetic"}, "notes_on_the_results": {"notes": ["In this method it is a semimetal, whose few free carriers depend on how the Fermi level is smeared. Their plasma energy comes out about 1.0 eV, which is too rough to count as a value, and the plasmon gets none either.", "Up to 8 eV, the mean ε₂ of the transitions between bands has local peaks of 9.2 at 1.0 eV, 5.1 at 3.2 eV, 4.7 at 6.0 eV and 3.5 at 7.4 eV. It is already over 1 at 0.3 eV, the lowest energy that is looked at, so no onset is given.", "At 633 nm, by axis, ε is 2.1 + 5.4i at 55° from b, 3.7 + 2.4i at 35° from a and 3.7 + 2.3i at 45° from c. Depending on the polarisation, the reflectance runs from 14 to 26%, a contrast of 12 points.", "Between 0.5 and 5 eV, a small sphere of it in water absorbs with its most prominent peak at 3.64 eV, where its cross-section for each volume is 46 μm² per μm³ and ε is 0.50 + 3.6i for the polarisation that absorbs most. The sphere's plasmon needs ε₁ near −3.5 and a small ε₂.", "From 0.40 eV to 0.59 eV, ε₁ is negative for one polarisation and positive for another. But to count as hyperbolic it has to be larger in size than ε₂ in both, and no such range is 0.05 eV wide. Within that stretch it comes nearest at 0.52 eV, where ε is −1.4 + 13i at 45° from c and 6.8 + 7.3i at 55° from b.", "r²SCAN puts the filled d bands of Cu too high, so any transitions from them begin too low, in a true metal by some tenths of an eV. These are the figures of the magnetic order that is given, and can change much with that order. The plasma energy and colour can be far off if the moments are false. Its magnetic order, with its orbitals, has less symmetry than the structure, and so adds to any difference between polarisations. Domains, or warmth, would average that part out.", "The order of its spins splits polarisations that the structure makes alike, so its contrast between polarisations and any hyperbolic range may owe something to that order, and aren't given as values.", "The remaining notes are on the crystal's structure and ground state.", "In its magnetic order, a distortion strains the crystal by up to 0.3% and shifts atoms by up to 0.03 Å, which is averaged out in the structure that is given."]}, "run_times": {"this_property": ["r²SCAN single point with independent-particle optics (15 atoms, 8×8×8 k-mesh, 65 empty bands, spin-polarised): 89 min on 16 vCPUs (AMD EPYC)."]}}